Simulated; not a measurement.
{"formula": "TiNiRhAl", "space_group": "F-43m", "property": "magnetic ground state among collinear orders", "method": {"name": "r²SCAN", "program": "dft", "known_error": "On insulators without a U in our tests, it told rightly whether a magnet has a net moment or is an antiferromagnet in 124 of 135, missed measured ordered moments by 0.4 μB on average, and gave an order to 9 of 22 that really have none. Its competing phases and elements may have used any of our builds. Put on one zero, their energies agreed within 0.13 meV per atom in nine of ten, but about one magnetic run in fifty ended in another state."}, "notes": ["The moments are spins alone, and a site's is that within a sphere whose radius is about 0.4 of its atom's shortest bond."], "caution": "Some of these results are doubtful; see the notes after them.", "structure": {"cell": {"a": 5.981}, "sites": [["Ti", "4a", 0, 0, 0], ["Ni", "4c", 0.25, 0.25, 0.25], ["Rh", "4d", 0.75, 0.75, 0.75], ["Al", "4b", 0.5, 0.5, 0.5]], "relaxed_in": "r²SCAN", "starting_structure": "a calculated one from the Open Quantum Materials Database"}, "values": {"magnetic_order": "antiferromagnetic", "kind_of_order_is_decided_in_this_method": true, "net_moment_μB_per_formula_unit": 0.0, "site_moments_μB": {"Ti": [0.06, -0.06], "Ni": [0.64, -0.64], "Rh": [0.03, -0.03]}, "list_of_orders": [{"order": "the ground state's order (spins opposed in half of the Ni–Ni pairs at 4.23 Å)", "energy_meV_per_magnetic_atom": -56}, {"order": "no moments", "energy_meV_per_magnetic_atom": 0}]}, "ground_state": {"method": "r²SCAN", "program": "dft", "energy_above_hull_meV_per_atom": 33}, "notes_on_the_results": {"notes": ["By their coarse meshes of k-points, the list's energies can be several meV off.", "Spins are opposed in half of the Ni–Ni pairs at 4.23 Å and in all at 5.98 Å. The spins form alternating (111) layers, 3.5 Å apart.", "This is the lowest state found from nine collinear starts. The list's distances and energies, per Ni, are from rougher runs with fewer k-points, on the structure relaxed from parallel spins. With the full k-points, and relaxed only where that promised a gain, this state lies 54 meV per Ni below the state without moments. Relaxing this order promised next to no gain, so its structure is the one to which the parallel start relaxed.", "Calculated moments can open a gap as narrow as this crystal's in one that is really a metal, as r²SCAN's do in TaSe₂, though a real gap may also be wider."]}}